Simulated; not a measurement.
{"formula": "SrSe", "space_group": "Fm-3m", "property": "point defect", "of": {"defect": "As on Se's site"}, "method": {"name": "HSE06 supercell at one k-point, with the atoms held where r²SCAN+rVV10 left them after a search in PBEsol, and corrected for its size", "program": "VASP 6.6.1, with our DFT code for the band gap and the permittivities, and pydefect 0.10.1 for the correction"}, "notes": ["Charges from +3 to −1 were calculated, in a supercell of 54 atoms whose images lie 13.2 Å apart. There, at one mean-value k-point, away from Γ, VASP relaxed 18 defect structures with PBEsol, and then, with r²SCAN+rVV10, the best at each charge that the defect held. A relaxation stops, often at its first step in the second functional, once it is predicted to gain under 4 meV more in the first or 8 meV in the second, and that gain is counted. One that runs out of steps may have up to 50 meV left. The size correction (after Kumagai and Oba) uses a static permittivity of 10.2.", "The remaining notes are on the crystal's structure and ground state.", "The gap in r²SCAN+rVV10 is typically 20 to 30% too narrow, by our tests."], "caution": "Some of these results are doubtful; see the notes after them.", "structure": {"cell": {"a": 6.243}, "sites": [["Sr", "4a", 0, 0, 0], ["Se", "4b", 0.5, 0.5, 0.5]], "relaxed_in": "r²SCAN+rVV10", "starting_structure": "a measured one from the Crystallography Open Database"}, "values": {"host_band_gap_eV": 3.06, "stable_charges": [3, 1, 0, -1], "transition_levels": [{"charges": "+3/+1", "above_valence_band_eV": 0.12, "below_conduction_band_eV": 2.95}, {"charges": "+1/0", "above_valence_band_eV": 0.43, "below_conduction_band_eV": 2.64}, {"charges": "0/-1", "above_valence_band_eV": 1.29, "below_conduction_band_eV": 1.78}]}, "ground_state": {"method": "r²SCAN+rVV10", "program": "our DFT code", "energy_above_hull_meV_per_atom": 0, "magnetic_order": "none"}, "notes_on_the_results": {"notes": ["VASP then ran HSE06 on five of the defect's structures and on the perfect cell, with the atoms held. Those are the states that were stable in r²SCAN or might become so, and the hybrid hasn't tested any other charge. The valence-band top is the perfect cell's highest level, moved by r²SCAN's step from its k-point to the true top, and the gap of 3.1 eV is HSE06's by our DFT code.", "As the Fermi level rises through the gap, the defect's charge goes from +3 to +1, then 0, then −1. (+3/+1) lies 0.12 eV above the valence-band top and 2.95 eV below the conduction-band bottom. It takes more than one electron at once (negative U), and there the charge +2 lies 0.16 eV higher. (+1/0) lies 0.43 eV above the valence-band top and 2.64 eV below the conduction-band bottom. (0/−1) lies 1.29 eV above the valence-band top and 1.78 eV below the conduction-band bottom.", "Counting from the valence-band top, the study from r²SCAN+rVV10's energies, in the same gap, has (+1/0) at 0.44 eV; (0/−1) at 1.27 eV.", "At a charge of −1, it has 6 Sr at 3.05 Å, where Se had 6 Sr at 3.12 Å. At a charge of 0, with one unpaired electron and 75% of the atoms' spin on one As, it has 6 Sr at 3.14 Å, where Se had 6 Sr at 3.12 Å. At a charge of +1, with two unpaired electrons and 71% of the atoms' spin on one As, it has 6 Sr at 3.25 Å, where Se had 6 Sr at 3.12 Å. At a charge of +3, it has 2 Se at 2.46 Å and 3 Sr at 2.84 to 3.12 Å, where Se had 6 Sr at 3.12 Å (of which 3 Sr are now 4.50 to 5.00 Å away), and lies 2.0 Å off the site, and one Sr atom has moved 0.9 Å away from the defect's site.", "That near the valence-band top, and at so high a charge, (+3/+1) may not lie in the gap at all, given the error of the correction for the cell's size.", "Each charge's spin was chosen at a k-point that splits degenerate levels, and in PBEsol unless another came close there, so a higher one may be the true one. At a charge of +3 it has moved so far that it is really an interstitial beside a vacancy. Only the nearest neighbours are listed, so longer bonds may be left out.", "HSE06 often makes so wide a gap too narrow, by a few tenths of an eV or, in the widest, by over 2 eV, so levels may lie further from one edge or both than is given, and one just inside the true gap may be missed."], "on_the_method": {"known_error": "Only two deep acceptors' levels were checked, which were 0.06 and 0.13 eV deeper than measured."}}, "run_times": {"this_property": ["Our DFT code, r²SCAN single point, 2 runs (2 atoms): 4 s (5×5×5 k-mesh) and 5 s (9×9×9 k-mesh) on 4 vCPUs (AMD EPYC).", "Our DFT code, r²SCAN single point with band energies, 2 runs (2 atoms, 5×5×5 k-mesh): 3 s (bands at 6 k-points) and 5 s (bands at 46 k-points) on 4 vCPUs (AMD EPYC).", "Our DFT code, HSE06 single point with band energies (2 atoms, 5×5×5 k-mesh, bands at 1 k-point): 9 s on 16 vCPUs (Intel Xeon).", "Our DFT code, r²SCAN single point with band energies (2 atoms, 7×7×7 k-mesh, bands at 4 k-points): 6 s on 4 vCPUs (Intel Xeon).", "Our DFT code, r²SCAN DFPT Γ-point phonons, permittivity and Born charges with their ground state (2 atoms, 5×5×5 k-mesh, further k-points of its own for the field's response): 25 s on 4 vCPUs (Intel Xeon).", "pydefect, finite-size charge corrections, 24 runs: 2 to 4 s each on 4 vCPUs (AMD EPYC), summing to 57 s.", "Its runs, timed or not, include those on the perfect crystal, and the semilocal search for the defect's structures."]}}